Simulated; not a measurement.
{"formula": "Hg2CdZnS4", "space_group": "I-42m", "property": "point defect", "of": {"defect": "Cr on Zn's site"}, "method": {"name": "r²SCAN supercell at one k-point, searched from several starting structures in PBEsol, corrected for its size, and set against HSE06's band edges", "program": "VASP 6.6.1, with our DFT code for the band edges and the permittivity, and pydefect 0.10.1 for the correction", "known_error": "Twenty-nine levels of Ti to Cu, nearly all in tetrahedral semiconductors, were 0.2 eV from measured ones on average, but both in gaps of over 3.5 eV were 0.8 too high; formation energies were 0.5 eV off for Schottky and Frenkel pairs, nearly all in halides, and a like calculation of neutral oxygen vacancies was 0.8 eV off."}, "notes": ["Charges from +4 to −2 were calculated, in a supercell of 48 atoms whose images lie 10.8 Å apart. There, at one mean-value k-point, away from Γ, VASP relaxed 40 defect structures with PBEsol, and then, with r²SCAN, the best at each charge that the defect held. A relaxation stops, often at its first step in the second functional, once it is predicted to gain under 4 meV more in the first or 8 meV in the second, and that gain is counted. One that runs out of steps may have up to 50 meV left. The size correction (after Kumagai and Oba) uses a static permittivity of 12.9 to 16.5 by axis."], "caution": "Some of these results are doubtful; see the notes after them.", "structure": {"cell": {"a": 5.783, "c": 11.514}, "sites": [["Hg", "4d", 0, 0.5, 0.25], ["Cd", "2a", 0, 0, 0], ["Zn", "2b", 0, 0, 0.5], ["S", "8i", 0.2349, 0.2349, 0.3835]], "relaxed_in": "r²SCAN", "starting_structure": "a calculated one from the Alexandria database"}, "values": {"host_band_gap_eV": 1.37, "stable_charges": [2, 1, 0], "further_charges_may_be_stable": true, "transition_levels": [{"charges": "+2/+1", "above_valence_band_eV": 0.58, "below_conduction_band_eV": 0.79}, {"charges": "+1/0", "above_valence_band_eV": 1.17, "below_conduction_band_eV": 0.2}], "formation_energy_with_fermi_level_at_valence_band_top_eV": {"+4": 0.42, "+3": -0.09, "+2": -0.37, "+1": 0.21, "0": 1.38, "-1": 3.37}, "formation_energy_with_fermi_level_in_mid_gap_eV": 0.89, "growth_for_these_energies": {"favours_the_defect": "most", "chemical_potentials_from_elements_at_0_K_eV": {"Cr": -2.05, "Zn": -1.48}, "in_equilibrium_with": ["the phases into which the crystal would decompose, in its place", "elemental Hg", "solid HgS from the Materials Project", "solid ZnS from the Materials Project", "solid ZnCr₂S₄ from the Materials Project"]}, "unpaired_electrons": {"+2": 2, "+1": 3, "0": 4}, "capture_of_a_carrier": {"charge_before": 2, "captures": "electron", "zero_phonon_line_eV": 0.79, "relaxation_energy_eV": 0.41, "mean_phonon_energy_meV": 30, "huang_rhys_factor": 13.4, "classical_barrier_to_nonradiative_capture_eV": 0.09, "emission_peak_if_radiative_eV": 0.38, "emission_width_at_300_K_eV": 0.36}}, "ground_state": {"method": "r²SCAN", "program": "our DFT code", "energy_above_hull_meV_per_atom": 24, "magnetic_order": "none"}, "repeats": [{"of": "the study of a defect", "report": ["With r²SCAN, our DFT code recomputed the charge states that are stable or nearly so, on VASP's structures, with its own PAW files and elemental energies. The conditions of growth, the permittivity and HSE06's shift of the band edges weren't recomputed. Our DFT code's orbitals weren't examined, so VASP's runs decide which states count, and which of them move with a band edge. VASP's values are in brackets. Counting from the valence-band top, it has (+2/+1) at 0.60 eV (0.58 eV); (+1/0) at 1.19 eV (1.17 eV). The defect's formation energy in mid-gap is 0.92 eV (0.89 eV), and its emission peaks at 0.37 eV (0.38 eV). The band is 0.36 eV wide (0.36 eV) at 300 K, but that keeps the phonons' energy from VASP's forces. The light is that of the transition that was picked from VASP's levels, and its relaxation is 0.40 eV (0.41 eV).", "VASP finds no acceptor level, and the states that our DFT code repeated give none."], "run_times": {"this_calculation": ["Our DFT code, r²SCAN single point, 6 runs (48 atoms, 1 k-point): from 13 s to 49 s (spin-polarised) on 4 vCPUs (AMD EPYC), summing to 3.6 min.", "pydefect, finite-size charge corrections, 4 runs: 2 s each on 4 vCPUs (Intel Xeon), summing to 8 s.", "Our DFT code, r²SCAN single point with band energies (8 atoms, 5×5×5 k-mesh, bands at 26 k-points): 11 s on 4 vCPUs (AMD EPYC).", "Together these used 16 vCPU-minutes."]}}], "notes_on_the_results": {"notes": ["Aligned by the mean electrostatic potential, HSE06's valence-band top lies 0.37 eV below r²SCAN's, and its conduction-band bottom 0.24 eV above r²SCAN's, whose gap is 0.76 eV with the supercell's settings. These values leave out spin–orbit coupling, which hardly changes the ground state's gap. Unless it is said below, a deep level stays put while those edges move, so its depth changes by that edge's shift.", "At a charge of +2, with two unpaired electrons and 86% of the atoms' spin on one Cr, it has 4 S at 2.23 Å, where Zn had 4 S at 2.34 Å. At a charge of +1, with three unpaired electrons and 90% of the atoms' spin on one Cr, it has 4 S at 2.30 to 2.32 Å, where Zn had 4 S at 2.34 Å. At a charge of 0, with four unpaired electrons and 92% of the atoms' spin on one Cr, it has 4 S at 2.38 Å, where Zn had 4 S at 2.34 Å.", "These energies put the crystal 24 meV per atom above its competing phases of other formulas, which is within the functional's error, so it is taken as level with them, which narrows the chemical potentials' range or fixes them.", "At a charge of +2 the defect can capture an electron from the conduction-band bottom, which frees 0.79 eV. The atoms then move, by 4.1 amu^½ Å in mass-weighted distance, and give 0.41 eV to phonons, so the emission peaks at 0.38 eV. Of that relaxation, 0.10 eV is the correction for the cell's size, mostly for the ions' polarisation beyond it. The motion and its forces are only those within the cell. By the forces that set off that motion, the phonons' mean energy is 30 meV, and so the Huang–Rhys factor is 13. That makes the band 0.26 eV wide at half its height in the cold, and 0.36 eV at 300 K. The two states' parabolas cross 0.09 eV up, which is the classical barrier to capture without light. Any error in HSE06's gap passes into these energies. Stiff modes rule the phonons' mean energy, so the Huang–Rhys factor is a lower bound. This isn't the light of a transition within Cr's own d or f shells, which wasn't calculated. In our tests in GaN, this method's emission peaks were 0.15 to 0.9 eV too low.", "Where Cr has a partly filled d or f shell, its levels are less sure, since r²SCAN misplaces such a shell. At a charge of +4 a state with two unpaired electrons lay lowest in PBEsol, but had some of its charge in a band. So the one that was kept, with no unpaired electrons, may be an excited state, and that charge more stable than it seems.", "With the Fermi level at the valence-band top, the formation energy is 7.82 eV at a charge of −2. By these runs that charge is never stable, and in a larger cell the defect may not keep it.", "With the Fermi level less than 0.19 eV above the valence-band top its energy is below zero, so it would form until it had pushed the Fermi level back.", "The size correction reaches 1.9 eV, so the energy at a charge of +4 is less sure. Only the nearest neighbours are listed, so longer bonds may be left out.", "The remaining notes are on the crystal's structure and ground state.", "Without spin–orbit coupling, a narrow gap in r²SCAN of a compound of Sb, Te, Hg or Tl can be too wide as well as too narrow."]}, "run_times": {"this_property": ["Our DFT code, HSE06 single point (8 atoms, 75 k-points): 32 s on 16 vCPUs (AMD EPYC).", "Our DFT code, r²SCAN single point with band energies (8 atoms, 5×5×5 k-mesh, bands at 4 k-points): 8 s on 4 vCPUs (AMD EPYC).", "Our DFT code, r²SCAN DFPT Γ-point phonons, permittivity and Born charges with their ground state (8 atoms, 200 k-points, further k-points of its own for the field's response): 52 s on 16 vCPUs (AMD EPYC).", "pydefect, finite-size charge corrections, 43 runs: 1 to 3 s each on 4 vCPUs, summing to 97 s.", "Its runs, timed or not, include those on the perfect crystal, and any on an element, but not those behind its hull of competing phases."]}}